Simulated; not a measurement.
{"reaction": "[TiO(OH)₄]²⁻ + C₆H₆O₃ ⇌ [TiO(C₆H₅O₃)(OH)₃]²⁻ + H₂O", "what": "Exchange of hydroxide, oxide or water for C₆H₆O₃, to give Ti(IV) with 1 × maltolate, at a net charge of −2", "ligand": {"name": "maltolate", "as_a_neutral_molecule": "C₆H₆O₃", "SMILES_without_its_movable_protons,_and_with_its_donors_numbered": "Cc1occc(=[O:1])c1[O-:2]"}, "about": "An equilibrium in water at 25 °C and infinite dilution, of the sort that decides what wet etches, cleans and polishes dissolve and keep in solution. A complex here has one central atom, and is given in its lowest form found, with whatever number of bound waters that has. Ions and ligands are crossed to fill series, so many of these species would really precipitate, polymerise or react further, or form too slowly to be seen, and none of that is considered.", "series": ["Exchange of hydroxide, oxide or water for C₆H₆O₃, to give M(IV) with 1 × maltolate, at a net charge of −2", "Exchange of hydroxide, oxide or water for L, with a charge of 0, to give Ti(IV) with 1 × L, at a net charge of −2", "Exchange of hydroxide, oxide or water for C₆H₆O₃, to give Ti(IV) with n × maltolate, at a net charge of −2", "Exchange of hydroxide, oxide or water for C₆H₆O₃, to give Ti(IV) with 1 × maltolate, at a net charge of q"], "method": {"solvent": "There are two models of the water, both inside a continuum. The fuller one gives each solute 12 explicit outer waters, beyond any that are bound to its centre. The other has no outer waters. The continuum has no hydrogen bonds, and hydrates small or highly charged ions too weakly, so without outer waters a reaction that neutralises charge is often too favourable by many powers of ten.", "structures": "The learned potential OrbMol-v2, with a cheap continuum and corrections from DFT, searched the number of bound waters, the donors, the protons' places, the shape and the conformation. The lowest forms were then relaxed in B3LYP-D4 by PySCF, in C-PCM water with SMD's radii, with def2-SVP on H to F, def2-TZVP on heavier atoms (less the main groups' f functions), and diffuse functions on N, chalcogens and halogens. They were ranked by their free energy in ωB97M-V, the main method, less 8 kJ/mol for each bound water, which is our estimate of its gain from outer waters. The lowest was given outer waters, as were any close second and any likely form with one or two more bound waters, which may last only among outer ones. The lowest of those was then taken, by that method and the potential's vibrations, or by DFT's own where those were in doubt. It's used in every method. The model with no outer waters uses the form from which that cluster was begun, which needn't be its own lowest. Except under its clusters, a species is described below as it is with no outer waters.", "outer_waters": "The learned potential searched about 250 arrangements of the outer waters on that form, and B3LYP-D4 relaxed the whole of the likeliest cluster in which the solute keeps its protons and ligands. Its vibrations are from one-sided differences of DFT's forces, less the potential's estimate of their anharmonic error. A solute X has the chemical potential of X(H₂O)₁₂, less that of (H₂O)₁₂ at a twelfth of the liquid's concentration. One minimum so stands for the liquid's many arrangements. Bound waters may come off as it relaxes, which leaves more than 12 outer ones, and those further ones are subtracted at water's own chemical potential. The solute's conformation isn't searched again among the waters, so it may keep an inner hydrogen bond that they would really open. A free ligand, or an ion with only water's ligands, usually has the mean of two or three independent searches. Any CCSD(T) value with outer waters is ωB97M-V's, plus what CCSD(T) changes in the reaction without them, in which each proton is for this counted as H₃O⁺ less H₂O. There is none if a species has another form among the waters.", "free_energies": "All methods share the terms for nuclear motion: a rigid rotor with B3LYP-D4's unscaled harmonic vibrations, from differences of its forces, with Grimme's free-rotor entropy for modes under about 100 cm⁻¹. Small imaginary wavenumbers, which waters' nearly free turns often give, count as real. The terms include the spin's multiplicity and the symmetry number, which for a complex and its clusters is that of its donors on the nearest ideal polyhedron, halved if it's chiral and its ligand isn't. A linear complex has the whole molecule's, if that is larger. Other forms, conformers and orbital degeneracy aren't counted. Solutes are at 1 mol/L, and water is the pure liquid.", "stand_ins": "So it searched again, with a closed-shell element standing in for the centre, for the forms and outer waters of [TiO(OH)₄]²⁻, and for the forms and outer waters of [TiO(C₆H₅O₃)(OH)₃]²⁻. DFT relaxed both results with the real element, and the second was taken if it was clearly lower or a new form.", "energies": "Final energies are single points by PySCF, in the def2-TZVPD basis with density fitting, in SMD's continuum of water at 25 °C, with SMD18's radii for Br and I and at least 2 Å for each metal. Elements past Kr have def2's scalar-relativistic core potentials, and there is no other relativity, no spin–orbit coupling and no counterpoise correction. The second continuum is C-PCM, with 1.2 times the van der Waals radii (1.32 Å for H, and at least 2.4 Å for metals) and no surface tensions. The values in a vacuum are on the same structures. There most ions with two or more negative charges don't bind their last electrons, which only the basis holds in. CCSD(T) is a composite estimate of its basis limit in a vacuum, with ωB97M-V's solvation energy added: Hartree–Fock in quadruple zeta, MP2's correlation extrapolated from triple and quadruple zeta (both by PySCF), and Psi4's DLPNO-CCSD(T) less its local MP2 in triple zeta, with its normal cut-offs, but for a tight one on pairs and looser ones on triples. The bases are jun-cc-pV(n+d)Z for H, B to F and Al to Cl, cc-pwCVnZ for the d block, and aug-cc-pwCVnZ less its highest diffuse shell for the heavier p block, with core potentials from Cu on. The d block's outer cores and the heavier p block's d shells are correlated, and other cores are frozen. On 14 small reactions of ours, the local approximation was 0.014 eV (0.6% of their mean size) from canonical CCSD(T) on average, and at most 0.04 eV (3%), and bound every complex a little too weakly. The local approximation can err more for a metal's oxo ions than for other species. On seven such reactions it was within 0.04 eV of canonical CCSD(T) for four, and off by 1.0, 2.2 and 2.3 powers of ten for the rest, the last being for HMnO₄'s pKa with no outer waters, which it puts at −2.0 against the canonical −4.3 (about 50% off).", "water": "With outer waters, a water molecule's chemical potential is the step from (H₂O)₁₂ to (H₂O)₁₃, by the means of about 16 searches of each. Without them, it's that of one molecule in the continuum, at 55.34 mol/L.", "properties": "Charges, spins and Wiberg's bond orders are of ωB97M-V's orbitals in SMD, in intrinsic atomic orbitals that are built on the free atoms' Hartree–Fock orbitals. The frontier levels are that calculation's too, where the lowest empty one is often a diffuse state, and the dipole is about the centre of mass.", "tests": "Of 464 species that were searched again with twice the starts, 13 came out over 14 kJ/mol lower with outer waters, which is 2.5 powers of ten in a constant, and 13 as much higher. The largest fall was 25 kJ/mol. Of 925 searches of outer waters on ions that had several, 1 ended over 25 kJ/mol above their middle one, or the lower of two. Such a stray is left out, but wouldn't be noticed in a complex with a ligand, which nearly always has only one. In 189 reactions with no outer waters, ωB97M-V/def2-QZVPPD was 2.9 kJ/mol from the main method on average (4.2% of their free energies' mean size). In 189 reactions with no outer waters, ωB97M-V by Psi4 was 0.9 kJ/mol from the main method on average (1.3% of their free energies' mean size).", "runs": "The runs below include those on rival forms, whose warnings needn't apply to the forms that are used."}, "results": [{"model": "with 12 outer waters", "equation": "[TiO(OH)₄]²⁻ + C₆H₆O₃ ⇌ [TiO(C₆H₅O₃)(OH)₃]²⁻ + H₂O", "known_error": "We found too few measured constants of this sort to check it. As a rough guide, this is the check of our binding constants. Against 553 binding constants that were measured, or follow from measured constants, ωB97M-V's values with 12 outer waters were 2.5 powers of ten off on average (50% of their mean size), with a mean error of +1.8.", "scatter": "Independent searches of one solute's outer waters scatter by about 6 kJ/mol, which here is a standard deviation of about 1.4 in the value.", "log₁₀ K of exchange": {"ωB97M-V": 5.9, "PBE0-D3(BJ)": 5.8, "r²SCAN-D4": 6.7, "CCSD(T)": 7.6}, "agreement": "The 4 methods agree in sign, and span 1.8, or 31% of ωB97M-V's value. They share the structures and the model of the water, whose errors aren't in that spread."}, {"model": "with no outer waters", "equation": "[TiO(OH)₄]²⁻ + C₆H₆O₃ ⇌ [TiO(C₆H₅O₃)(OH)₃]²⁻ + H₂O", "known_error": "We found too few measured constants of this sort to check it. As a rough guide, this is the check of our binding constants. Against 553 binding constants that were measured, or follow from measured constants, ωB97M-V's values with no outer waters were 9.3 powers of ten off on average (185% of their mean size), with a mean error of +9.3.", "log₁₀ K of exchange": {"ωB97M-V": 5.1, "PBE0-D3(BJ)": 5.2, "r²SCAN-D4": 6.4, "LC-ωPBE-D3(BJ)": 4.9, "CCSD(T)": 6.8}, "agreement": "The 5 methods agree in sign, and span 1.9, or 37% of ωB97M-V's value. They share the structures and the model of the water, whose errors aren't in that spread.", "in_another_continuum": {"ωB97M-V in C-PCM": 4.9}}], "free_energy's_parts_kJ_per_mol": {"ωB97M-V energy in a vacuum": -50.3, "ωB97M-V SMD solvation": 1.7, "B3LYP-D4 nuclear motion, with spin and symmetry": 19.4, "total with no outer waters": -29.2, "ωB97M-V change to the model with outer waters": -4.5, "total with 12 outer waters": -33.7}, "species": [{"species": "[TiO(OH)₄]²⁻", "spin": "singlet", "coordination_number": 5, "shape": "distorted square pyramidal", "bonds_to_the_centre": [{"donor": "O", "B3LYP-D4_lengths_Å": [1.699], "ωB97M-V_bond_orders": [1.61]}, {"donor": "OH", "B3LYP-D4_lengths_Å": [1.986, 1.986, 1.986, 1.987], "ωB97M-V_bond_orders": [0.59, 0.59, 0.59, 0.59]}], "ωB97M-V_charges_e": {"Ti": 1.4, "OH, on average": -0.62, "O": -0.92}, "most_positive_proton": {"on": "O", "ωB97M-V_charge_e": 0.368, "B3LYP-D4_bond_length_Å": 0.968}, "ωB97M-V_levels_eV": {"highest filled": -9.568, "lowest empty": 0.931}, "ωB97M-V_dipole_D": 0.62, "ωB97M-V_SMD_solvation_energy_kJ_per_mol": -952.8, "CCSD_T1_diagnostic": 0.0246, "B3LYP-D4_zero_point_energy_kJ_per_mol": 137.0, "symmetry_number": 4, "searched": {"relaxations by the learned potential": 528, "constitutions ranked by DFT": 25, "forms that DFT began to relax": 16}, "other_forms": [{"form": "[Ti(OH)₆]²⁻", "spin": "singlet", "shape": "octahedral", "donors": {"OH": 6}, "free_energy_above_it_with_no_outer_waters_kJ_per_mol": {"ωB97M-V": 21.9, "PBE0-D3(BJ)": 25.0, "r²SCAN-D4": 15.3, "LC-ωPBE-D3(BJ)": 30.5}}, {"form": "[TiO₂(OH)₂]²⁻", "spin": "singlet", "shape": "tetrahedral", "donors": {"OH": 2, "O": 2}, "free_energy_above_it_with_no_outer_waters_kJ_per_mol": {"ωB97M-V": 20.9, "PBE0-D3(BJ)": 13.7, "r²SCAN-D4": 19.2, "LC-ωPBE-D3(BJ)": 15.7}}], "forms_compared_with_outer_waters": {"about": "Each is from its own search, and as DFT left it. Their free energies are by ωB97M-V and the learned potential's vibrations, and are unsure by about 10 kJ/mol. ", "forms": [{"form": "[TiO(OH)₄]²⁻", "spin": "singlet", "shape": "square pyramidal", "donors": {"OH": 4, "O": 1}, "free_energy_kJ_per_mol": 0}, {"form": "[Ti(OH)₆]²⁻", "spin": "singlet", "shape": "octahedral", "donors": {"OH": 6}, "free_energy_kJ_per_mol": 19}]}, "its_clusters_with_outer_waters": [{"hydrogen_bonds_given_to_the_outer_waters": 1, "hydrogen_bonds_taken_from_them": 8, "ωB97M-V_charge_on_them_e": -0.67, "B3LYP-D4_bonds_to_the_centre_Å": {"O": [1.688], "OH": [1.976, 1.983, 1.992, 2.008]}, "ωB97M-V_chemical_potential_less_that_with_no_outer_waters_kJ_per_mol": -42.1}, {"hydrogen_bonds_given_to_the_outer_waters": 4, "hydrogen_bonds_taken_from_them": 10, "ωB97M-V_charge_on_them_e": -0.76, "B3LYP-D4_bonds_to_the_centre_Å": {"O": [1.701], "OH": [1.979, 1.98, 1.982, 1.982]}, "ωB97M-V_chemical_potential_less_that_with_no_outer_waters_kJ_per_mol": -54.4}]}, {"species": "C₆H₆O₃", "spin": "singlet", "the_ligands'_movable_protons_are_on": {"phenolic O": 1}, "most_positive_proton": {"on": "O", "ωB97M-V_charge_e": 0.414, "B3LYP-D4_bond_length_Å": 0.978}, "ωB97M-V_most_negative_donor's_charge_e": -0.65, "ωB97M-V_levels_eV": {"highest filled": -8.84, "lowest empty": 0.68}, "ωB97M-V_dipole_D": 6.13, "ωB97M-V_SMD_solvation_energy_kJ_per_mol": -30.5, "CCSD_T1_diagnostic": 0.0155, "B3LYP-D4_zero_point_energy_kJ_per_mol": 293.5, "symmetry_number": 1, "searched": {"relaxations by the learned potential": 132, "constitutions ranked by DFT": 2, "forms that DFT began to relax": 2}, "its_clusters_with_outer_waters": [{"hydrogen_bonds_given_to_the_outer_waters": 1, "hydrogen_bonds_taken_from_them": 3, "ωB97M-V_charge_on_them_e": -0.08, "ωB97M-V_chemical_potential_less_that_with_no_outer_waters_kJ_per_mol": 12.6}, {"hydrogen_bonds_given_to_the_outer_waters": 1, "hydrogen_bonds_taken_from_them": 4, "ωB97M-V_charge_on_them_e": -0.12, "ωB97M-V_chemical_potential_less_that_with_no_outer_waters_kJ_per_mol": 14.4}, {"hydrogen_bonds_given_to_the_outer_waters": 1, "hydrogen_bonds_taken_from_them": 3, "ωB97M-V_charge_on_them_e": -0.07, "ωB97M-V_chemical_potential_less_that_with_no_outer_waters_kJ_per_mol": 21.1}]}, {"species": "[TiO(C₆H₅O₃)(OH)₃]²⁻", "spin": "singlet", "coordination_number": 6, "shape": "distorted octahedral", "opposite_each_other": ["O and carbonyl O of C₆H₅O₃", "OH and OH", "OH and phenolic O of C₆H₅O₃"], "bonds_to_the_centre": [{"donor": "phenolic O of C₆H₅O₃", "B3LYP-D4_lengths_Å": [2.088], "ωB97M-V_bond_orders": [0.41]}, {"donor": "carbonyl O of C₆H₅O₃", "B3LYP-D4_lengths_Å": [2.6], "ωB97M-V_bond_orders": [0.12]}, {"donor": "O", "B3LYP-D4_lengths_Å": [1.691], "ωB97M-V_bond_orders": [1.7]}, {"donor": "OH", "B3LYP-D4_lengths_Å": [1.98, 1.988, 1.992], "ωB97M-V_bond_orders": [0.62, 0.61, 0.59]}], "ωB97M-V_charges_e": {"Ti": 1.34, "C₆H₅O₃": -0.64, "OH, on average": -0.61, "O": -0.86}, "most_positive_proton": {"on": "O", "ωB97M-V_charge_e": 0.365, "B3LYP-D4_bond_length_Å": 0.967}, "ωB97M-V_levels_eV": {"highest filled": -7.863, "lowest empty": 0.869}, "ωB97M-V_dipole_D": 26.56, "ωB97M-V_SMD_solvation_energy_kJ_per_mol": -950.7, "CCSD_T1_diagnostic": 0.0227, "B3LYP-D4_zero_point_energy_kJ_per_mol": 371.8, "symmetry_number": 1, "searched": {"relaxations by the learned potential": 352, "constitutions ranked by DFT": 39, "forms that DFT began to relax": 18}, "other_forms": [{"form": "[TiO(C₆H₅O₃)(OH)₃]²⁻", "spin": "singlet", "shape": "trigonal bipyramidal", "donors": {"phenolic O of C₆H₅O₃": 1, "OH": 3, "O": 1}, "free_energy_above_it_with_no_outer_waters_kJ_per_mol": {"ωB97M-V": 12.5, "PBE0-D3(BJ)": 10.2, "r²SCAN-D4": 13.9, "LC-ωPBE-D3(BJ)": 11.5}}], "B3LYP-D4_harmonic_wavenumbers_cm⁻¹": "25 59 71 97 127 143 144 181 194 200 215 233 244 273 282 294 307 332 346 408 443 457 492 510 533 535 544 596 598 621 641 726 762 837 862 872 929 958 1033 1063 1100 1213 1266 1305 1367 1410 1417 1424 1482 1552 1621 1637 3026 3092 3164 3215 3242 3813 3815 3819", "B3LYP-D4_atoms_Å": "Ti 0.000 0.000 0.000; C -1.348 2.043 -4.429; C -1.747 2.517 -3.077; O -2.557 3.615 -3.113; C -3.019 4.181 -1.998; C -2.716 3.701 -0.763; C -1.873 2.547 -0.631; O -1.546 2.035 0.476; C -1.377 1.948 -1.873; O -0.599 0.893 -1.790; H -2.235 1.777 -5.028; H -0.803 2.832 -4.975; H -0.702 1.161 -4.346; H -3.649 5.048 -2.199; H -3.115 4.192 0.126; O -1.751 -0.924 0.048; O 1.358 1.441 0.179; O 0.974 -1.225 -0.642; O 0.054 -0.225 1.978; H -2.476 -0.372 0.373; H 0.989 2.260 0.540; H 0.837 0.192 2.365", "forms_compared_with_outer_waters": {"about": "Each is from its own search, and as DFT left it. Their free energies are by ωB97M-V and the learned potential's vibrations, and are unsure by about 10 kJ/mol. ", "forms": [{"form": "[TiO(C₆H₅O₃)(OH)₃]²⁻", "spin": "singlet", "shape": "octahedral", "donors": {"carbonyl O of C₆H₅O₃": 1, "phenolic O of C₆H₅O₃": 1, "OH": 3, "O": 1}, "free_energy_kJ_per_mol": 0}, {"form": "[TiO(C₆H₅O₃)(OH)₃]²⁻", "spin": "singlet", "shape": "trigonal bipyramidal", "donors": {"phenolic O of C₆H₅O₃": 1, "OH": 3, "O": 1}, "free_energy_kJ_per_mol": 16}]}, "its_clusters_with_outer_waters": [{"hydrogen_bonds_given_to_the_outer_waters": 1, "hydrogen_bonds_taken_from_them": 9, "ωB97M-V_charge_on_them_e": -0.71, "B3LYP-D4_bonds_to_the_centre_Å": {"phenolic O of C₆H₅O₃": [2.051], "carbonyl O of C₆H₅O₃": [2.641], "O": [1.697], "OH": [1.978, 1.985, 1.993]}, "ωB97M-V_chemical_potential_less_that_with_no_outer_waters_kJ_per_mol": -45.8}], "the_first_cluster's_B3LYP-D4_atoms_Å": "Ti 0.000 0.000 0.000; C -0.781 1.125 -4.789; C -1.449 1.775 -3.630; O -2.223 2.838 -3.978; C -2.885 3.554 -3.066; C -2.826 3.271 -1.738; C -2.032 2.166 -1.287; O -1.897 1.836 -0.075; C -1.341 1.392 -2.310; O -0.620 0.353 -1.923; H -0.348 1.887 -5.455; H 0.015 0.455 -4.440; H -1.502 0.532 -5.377; H -3.456 4.369 -3.512; H -3.377 3.883 -1.024; O -1.620 -1.099 0.376; O 1.104 1.638 -0.108; O 1.143 -1.187 -0.406; O 0.080 0.209 1.972; H -2.158 -0.756 1.104; H 0.857 2.394 0.465; H 0.810 0.770 2.268; O -1.998 0.770 3.480; H -1.188 0.523 2.931; H -1.722 0.673 4.403; O -1.340 -1.964 -3.218; H -2.173 -2.057 -2.698; H -0.973 -1.124 -2.853; O -3.594 -4.553 -0.431; H -3.457 -5.220 -1.120; H -2.685 -4.355 -0.080; O 0.512 -3.453 -1.737; H -0.157 -3.058 -2.344; H 0.837 -2.654 -1.245; O -1.166 -3.761 0.498; H -0.562 -3.824 -0.276; H -1.345 -2.782 0.546; O 3.682 1.012 0.254; H 3.798 0.469 -0.549; H 2.724 1.290 0.180; O -3.471 -1.908 -1.438; H -2.812 -1.569 -0.773; H -3.639 -2.831 -1.150; O 3.029 -0.430 -2.253; H 2.342 -0.755 -1.618; H 2.704 0.463 -2.499; O 1.963 2.199 -2.569; H 1.606 2.067 -1.643; H 2.688 2.833 -2.467; O 0.504 3.765 1.696; H 0.545 4.645 1.294; H -0.448 3.638 1.934; O 3.583 -0.692 2.404; H 3.651 -0.081 1.628; H 4.434 -0.607 2.858; O -2.153 3.233 2.205; H -2.193 2.812 1.310; H -2.138 2.450 2.804"}], "run_times": ["a search by a learned potential (OrbMol-v2, with a cheap continuum), with single points by B3LYP-D4 in C-PCM water in PySCF, 3 runs (3 to 15 atoms): 18 to 154 s each on 8 vCPUs (AMD EPYC).", "relaxation of the likeliest forms by B3LYP-D4 in C-PCM water, in PySCF, 6 runs (13 to 25 atoms): 86 to 1,603 s each on 8 vCPUs (AMD EPYC).", "a search by a learned potential (OrbMol-v2, with a cheap continuum), with single points and forces by B3LYP-D4 in C-PCM water in PySCF, 2 runs (16 to 28 atoms): 226 to 1,489 s each on 8 vCPUs (AMD EPYC, Intel Xeon).", "a search by a learned potential (OrbMol-v2, with a cheap continuum and a closed-shell stand-in for the centre), with single points by B3LYP-D4 in C-PCM water in PySCF (13 atoms): 100 s on 8 vCPUs (Intel Xeon).", "a search by a learned potential (OrbMol-v2, with a cheap continuum and a closed-shell stand-in for the centre), with single points and forces by B3LYP-D4 in C-PCM water in PySCF, 2 runs (16 to 28 atoms): 218 to 1,150 s each on 8 vCPUs (AMD EPYC).", "relaxation of the likeliest forms by B3LYP-D4 in C-PCM water, in PySCF, 2 runs (3 to 15 atoms): 17 to 198 s each on 4 vCPUs (AMD EPYC, Intel Xeon).", "vibrations by B3LYP-D4 in C-PCM water, in PySCF, 3 runs (3 to 10 atoms): 5 to 198 s each on 4 vCPUs (AMD EPYC).", "def2-TZVPD single points in PySCF, in four functionals in SMD water, and in ωB97M-V also in C-PCM and a vacuum, 6 runs (3 to 15 atoms): 11 to 350 s each on 4 vCPUs (AMD EPYC, Intel Xeon).", "vibrations by B3LYP-D4 in C-PCM water, in PySCF, 4 runs (13 to 22 atoms): 153 to 679 s each on 16 vCPUs (AMD EPYC).", "a search for forms with more bound waters by a learned potential (OrbMol-v2, with a cheap continuum), with single points by B3LYP-D4 in C-PCM water in PySCF, 2 runs (16 to 25 atoms): 36 to 120 s each on 8 vCPUs (AMD EPYC).", "a search of outer waters by a learned potential (OrbMol-v2, with a cheap continuum), 9 runs (46 to 58 atoms): 520 to 1,247 s each on 32 vCPUs (AMD EPYC, Intel Xeon).", "relaxation with outer waters by B3LYP-D4 in C-PCM water, in PySCF, 15 runs (46 to 58 atoms): 577 to 2,102 s each on 16 vCPUs (AMD EPYC, Intel Xeon).", "a search of outer waters by a learned potential (OrbMol-v2, with a cheap continuum), with a closed-shell stand-in for the centre, 6 runs (46 to 58 atoms): 797 to 1,791 s each on 32 vCPUs (AMD EPYC, Intel Xeon).", "def2-TZVPD single points in PySCF, in three functionals in SMD water, 7 runs (46 to 51 atoms): 683 to 1,669 s each on 16 vCPUs (AMD EPYC, Intel Xeon).", "vibrations with outer waters by B3LYP-D4 in C-PCM water, in PySCF, 13 runs (46 to 58 atoms): 971 to 2,716 s each on 32 vCPUs (AMD EPYC, Intel Xeon).", "def2-TZVPD single points in PySCF, in four functionals in SMD water, and in ωB97M-V also in C-PCM and a vacuum, 3 runs (22 atoms): 683 to 830 s each on 8 vCPUs (AMD EPYC).", "def2-TZVPD single points in PySCF, in three functionals in SMD water, 2 runs (58 atoms): 1,580 to 2,719 s each on 32 vCPUs (AMD EPYC)."]}